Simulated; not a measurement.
{"series": "Splitting the dimer of MH2(NEt2), in the gas", "what_changes": "the central atom, M", "about": "These values are gathered from the members' own records, and the series may have further members that aren't given here. A pair of members is compared in the methods that have both. The methods disagree on it if two put it in opposite orders, each by more than any stated margin, and it's otherwise too close to tell if one is within that margin. Signs are counted likewise. A percentage is null where the mean size is within the margin. Agreement between methods doesn't show that they're right.", "quantities": [{"quantity": "the reaction's enthalpy at 298 K, in kJ/mol", "methods_and_checks": ["Single points, in Gaussian bases, on PBE0-D3(BJ) structures, with shared vibrational and spin–orbit terms. CCSD(T) is in a triple-zeta basis, with MP2's correction to quadruple zeta. A member may never have been made. The check that follows covers only the members that are marked as within it. On 20 measured enthalpies of splitting dimers (halides of Li, Na, K, Al, Ga, In, Sn and Fe, and Al2Me6), ωB97M-V is off by a mean of 5 kJ/mol (3.1%), and passes the marks that were set beforehand."], "members": [{"member": "BH2(NEt2)", "note": "The dimer is bridged by 2 NEt2.", "ωB97M-V": 88.1, "PBE0-D3(BJ)": 92.4, "r²SCAN-D4": 82.4, "ωB97M(2)": 87.6, "CCSD(T)": 87.8}, {"member": "AlH2(NEt2)", "note": "The dimer is bridged by 2 NEt2.", "ωB97M-V": 238.0, "PBE0-D3(BJ)": 238.9, "r²SCAN-D4": 235.3, "ωB97M(2)": 233.0, "CCSD(T)": 233.7}, {"member": "GaH2(NEt2)", "note": "The dimer is bridged by 2 NEt2.", "ωB97M-V": 196.1, "PBE0-D3(BJ)": 189.8, "r²SCAN-D4": 191.7, "ωB97M(2)": 197.6, "CCSD(T)": 200.6}, {"member": "InH2(NEt2)", "note": "The dimer is bridged by 2 NEt2.", "ωB97M-V": 208.1, "PBE0-D3(BJ)": 196.7, "r²SCAN-D4": 199.0, "ωB97M(2)": 210.0, "CCSD(T)": 211.1}], "agreement": {"margin": 4.0, "all methods": {"on_each_member's_sign": {"agree": 4, "disagree": 0}, "on_each_pair's_order": {"agree": 6, "disagree": 0}}, "PBE0-D3(BJ) against ωB97M-V": {"on_each_member's_sign": {"agree": 4, "disagree": 0}, "on_each_pair's_order": {"agree": 6, "disagree": 0}, "mean_difference": -3.12, "mean_absolute_difference_as_percent_of_the_mean_size": 3.1, "mean_absolute_difference_in_changes_between_members_as_percent_of_their_mean_size": 11.8}, "r²SCAN-D4 against ωB97M-V": {"on_each_member's_sign": {"agree": 4, "disagree": 0}, "on_each_pair's_order": {"agree": 6, "disagree": 0}, "mean_difference": -5.47, "mean_absolute_difference_as_percent_of_the_mean_size": 3.0, "mean_absolute_difference_in_changes_between_members_as_percent_of_their_mean_size": 4.4}, "ωB97M(2) against ωB97M-V": {"on_each_member's_sign": {"agree": 4, "disagree": 0}, "on_each_pair's_order": {"agree": 6, "disagree": 0}, "mean_difference": -0.525, "mean_absolute_difference_as_percent_of_the_mean_size": 1.2, "mean_absolute_difference_in_changes_between_members_as_percent_of_their_mean_size": 4.9}, "CCSD(T) against ωB97M-V": {"on_each_member's_sign": {"agree": 4, "disagree": 0}, "on_each_pair's_order": {"agree": 6, "disagree": 0}, "mean_difference": 0.725, "mean_absolute_difference_as_percent_of_the_mean_size": 1.7, "mean_absolute_difference_in_changes_between_members_as_percent_of_their_mean_size": 6.4}}}]}